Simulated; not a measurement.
{"formula": "Zr5PdSb3", "space_group": "P6_3/mcm", "property": "Bader charges", "method": {"name": "r²SCAN, with Bader's analysis of the density", "program": "our DFT code", "known_error": "In our tests on over 100 crystals, our DFT code's and VASP's mean charges of an element differed by 0.01 e in the median, and by about 0.3 e at most, in perchlorates, where our DFT code's match a calculation with all the electrons."}, "notes": ["Sites are numbered by element in the order of the structure's list, and are given only where an element's atoms differ by 0.05 e or more.", "A Bader charge is not an oxidation state: in a salt it's usually smaller, and in an alloy it also counts how the atoms share the space.", "Our own script averages the atoms' charges, and gives any maximum of the density on a bond between two like atoms of a non-metal or metalloid to those atoms.", "Electrons between the atoms, as in an electride, count as an atom's unless the density has a maximum there.", "The values leave out spin–orbit coupling."], "structure": {"cell": {"a": 8.698, "c": 5.822}, "sites": [["Zr", "4d", "1/3", "2/3", 0], ["Zr", "6g", 0.2713, 0, 0.25], ["Pd", "2b", 0, 0, 0], ["Sb", "6g", 0.6166, 0, 0.25]], "relaxed_in": "r²SCAN", "starting_structure": "a calculated one from the Open Quantum Materials Database"}, "values": {"mean_charges_e": {"Zr": 1.21, "Pd": -1.33, "Sb": -1.57}, "charges_of_unlike_sites_e": {"Zr1": 0.93, "Zr2": 1.39}, "mean_basin_volumes_Å3": {"Zr": 16.2, "Pd": 21.6, "Sb": 29.3}}, "ground_state": {"method": "r²SCAN", "program": "our DFT code", "energy_above_hull_meV_per_atom": 0, "magnetic_order": "none"}, "run_times": {"this_property": ["Our DFT code, r²SCAN single point with Bader charges (18 atoms, 324 k-points): 17 s on 16 vCPUs (AMD EPYC)."]}}